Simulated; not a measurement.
{"formula": "LaScMgGe2", "space_group": "I-4m2", "property": "Bader charges", "method": {"name": "r²SCAN, with Bader's analysis of the density", "program": "our DFT code", "known_error": "In our tests on over 100 crystals, our DFT code's and VASP's mean charges of an element differed by 0.01 e in the median, and by about 0.3 e at most, in perchlorates, where our DFT code's match a calculation with all the electrons."}, "notes": ["A Bader charge is not an oxidation state: in a salt it's usually smaller, and in an alloy it also counts how the atoms share the space.", "Our own script averages the atoms' charges, and gives any maximum of the density on a bond between two like atoms of a non-metal or metalloid to those atoms.", "Electrons between the atoms, as in an electride, count as an atom's unless the density has a maximum there."], "structure": {"cell": {"a": 4.383, "c": 11.911}, "sites": [["La", "2a", 0, 0, 0], ["Sc", "2c", 0, 0.5, 0.25], ["Mg", "2d", 0, 0.5, 0.75], ["Ge", "4e", 0, 0, 0.3894]], "relaxed_in": "r²SCAN", "starting_structure": "a calculated one from the Alexandria database"}, "values": {"mean_charges_e": {"La": 1.42, "Sc": 1.37, "Mg": 1.47, "Ge": -2.13}, "mean_basin_volumes_Å3": {"La": 24.9, "Sc": 13.2, "Mg": 7.0, "Ge": 34.6}}, "ground_state": {"method": "r²SCAN", "program": "our DFT code", "energy_above_hull_meV_per_atom": 39, "magnetic_order": "none"}, "run_times": {"this_property": ["Our DFT code, r²SCAN single point with Bader charges (5 atoms, 864 k-points): 20 s on 4 vCPUs (AMD EPYC)."]}}